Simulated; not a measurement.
{"formula": "K2TcCl6", "space_group": "Fm-3m", "property": "Bader charges", "method": {"name": "r²SCAN+rVV10, with Bader's analysis of the density", "program": "our DFT code", "known_error": "In our tests on over 100 crystals, our DFT code's and VASP's mean charges of an element differed by 0.01 e in the median, and by about 0.3 e at most, in perchlorates, where our DFT code's match a calculation with all the electrons."}, "notes": ["A Bader charge is not an oxidation state: in a salt it's usually smaller, and in an alloy it also counts how the atoms share the space.", "Our own script averages the atoms' charges, and gives any maximum of the density on a bond between two like atoms of a non-metal or metalloid to those atoms.", "The remaining notes are on the crystal's structure and ground state.", "Without a U, the gap in r²SCAN+rVV10 of a compound with moments on an open d shell can be several times too narrow.", "r²SCAN+rVV10 can choose the wrong magnetic order, or give one to a crystal that really has none."], "structure": {"cell": {"a": 9.712}, "sites": [["K", "8c", 0.25, 0.25, 0.25], ["Tc", "4a", 0, 0, 0], ["Cl", "24e", 0.2426, 0, 0]], "relaxed_in": "r²SCAN+rVV10", "starting_structure": "a calculated one from the Materials Project"}, "values": {"mean_charges_e": {"K": 0.89, "Tc": 1.72, "Cl": -0.58}, "mean_basin_volumes_Å3": {"K": 21.4, "Tc": 12.2, "Cl": 29.0}}, "ground_state": {"method": "r²SCAN+rVV10", "program": "our DFT code", "energy_above_hull_meV_per_atom": 0, "magnetic_order": "antiferromagnetic"}, "run_times": {"this_property": ["Our DFT code, r²SCAN+rVV10 single point with Bader charges (18 atoms, 108 k-points, spin-polarised): 27 s on 16 vCPUs (AMD EPYC)."]}}